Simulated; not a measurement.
{"formula": "Y2AgIn3", "space_group": "Pmm2", "property": "relaxed structure and formation energy", "method": {"name": "r²SCAN", "program": "dft", "known_error": "On alloys and other crystals with few anions or none in our tests, it missed measured formation enthalpies by 0.05 eV per atom and volumes by 1.5% on average. Its competing phases and elements may have used any of our builds. Put on one zero, their energies agreed within 0.13 meV per atom in nine of ten, but about one magnetic run in fifty ended in another state."}, "notes": ["A learned potential took the relaxation's first steps, and DFT finished it. No distortion of lower symmetry was looked for, except any that an order of spins or orbitals brings, so the crystal may be unstable against one.", "The hull is built from a list of measured and predicted phases of these elements, in the same method. Most of those were relaxed by a learned potential and then loosely by DFT, which in a few left the potential's cell as it was.", "In our tests the cohesive energies of 22 transition metals missed by 0.4 eV per atom on average, and a compound carries its elements' errors in proportion.", "The states at the Fermi level are averaged over about 0.1 eV.", "A label such as Y1 counts that element's sites, in the structure's order.", "The formation energy is relative to hcp Y (ferromagnetic in r²SCAN, unlike the real metal; the moments lower that metal by about 40 meV per Y atom), fcc Ag and tetragonal In."], "structure": {"cell": {"a": 3.566, "b": 4.877, "c": 8.41}, "sites": [["Y", "1a", 0, 0, 0], ["Y", "1b", 0, 0.5, 0.4991], ["Ag", "1c", 0.5, 0, 0.3279], ["In", "1c", 0.5, 0, 0.655], ["In", "1d", 0.5, 0.5, 0.1761], ["In", "1d", 0.5, 0.5, 0.8347]], "relaxed_in": "r²SCAN", "before_relaxation": {"source": "a calculated one from the Alexandria database", "space_group": "Pmm2", "cell": {"a": 3.577, "b": 4.894, "c": 8.483}, "sites": [["Y", "1a", 0, 0, 0], ["Y", "1b", 0, 0.5, 0.4961], ["Ag", "1c", 0.5, 0, 0.3265], ["In", "1c", 0.5, 0, 0.6531], ["In", "1d", 0.5, 0.5, 0.1738], ["In", "1d", 0.5, 0.5, 0.8343]]}}, "values": {"formation_energy_eV_per_atom": -0.54, "energy_above_hull_meV_per_atom": 30, "cohesive_energy_eV_per_atom": 3.59, "band_gap_eV": 0.0, "states_at_fermi_level_per_eV_per_atom": 0.54, "unenhanced_sommerfeld_coefficient_mJ_per_K2_per_mol_of_atoms": 1.28, "density_g_per_cm3": 7.15, "volume_Å3_per_atom": 24.38, "magnetic_order": "none", "dimensions_of_bonding": 3, "is_polar": true, "nearest_neighbours_Å": {"Ag–In": 2.75, "In–In": 2.87, "Y–In": 3.25, "Y–Ag": 3.28}, "neighbours": {"Y1": "2 Ag at 3.28 Å, 10 In (4 at 3.33, 4 at 3.36 and 2 at 3.41 Å) and 2 Y at 3.57 Å", "Y2": "8 In (2 at 3.25, 4 at 3.29 and 2 at 3.34 Å), 4 Ag at 3.35 Å and 2 Y at 3.57 Å", "Ag": "3 In at 2.75 Å, 6 Y (2 at 3.28 and 4 at 3.35 Å) and 2 Ag at 3.57 Å", "In1": "1 Ag at 2.75 Å, 4 In (2 at 2.87 and 2 at 3.57 Å) and 6 Y (4 at 3.29 and 2 at 3.41 Å)", "In2": "2 Ag at 2.75 Å, 3 In (1 at 2.87 and 2 at 3.57 Å) and 6 Y (2 at 3.25 and 4 at 3.36 Å)", "In3": "5 In (3 at 2.87 and 2 at 3.57 Å) and 6 Y (4 at 3.33 and 2 at 3.34 Å)"}, "lowest_mixture_of_other_formulas": [{"formula": "Y3AgIn5", "space_group": "P-62m", "share_of_atoms": 0.75, "formation_energy_eV_per_atom": -0.566, "structure_is_by_analogy": true}, {"formula": "YAgIn", "space_group": "P-62m", "share_of_atoms": 0.25, "formation_energy_eV_per_atom": -0.513, "structure_is_by_analogy": true}], "energy_above_that_mixture_meV_per_atom": 13}, "notes_on_the_results": {"notes": ["The crystal lies 30 meV per atom above another structure of this formula, one built by analogy with a form of Y₂AgGa₃, in space group P3m1. That structure has a formation energy of −0.570 eV per atom and 24.8 Å³ per atom, and is listed with 6 atoms in its primitive cell. On its own mesh of k-points, that structure's gap is zero in r²SCAN.", "No lower state came from starting with parallel or opposed spins."]}, "run_times": {"relaxation_and_ground_state": ["The learned potential PET-MAD, first guess at the structure, which DFT may not use (6 atoms): 12 s on 4 vCPUs (AMD EPYC).", "r²SCAN single point, 12 runs: from 12 s (6 atoms, 210 k-points, light settings) to 3.9 min (12 atoms, 120 k-points, spin-polarised, light settings) on 4 vCPUs (Intel Xeon), summing to 10 min.", "r²SCAN single point (12 atoms, 120 k-points, spin-polarised, light settings): 34 s on 16 vCPUs (Intel Xeon).", "r²SCAN relaxation (6 atoms, 240 k-points, 5 steps): 33 s on 4 vCPUs (Intel Xeon).", "r²SCAN single point with band energies (6 atoms, 288 k-points, bands at 269 k-points): 11 s on 16 vCPUs (Intel Xeon).", "Together these used 57 vCPU-minutes."]}}